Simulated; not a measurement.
{"formula": "BaAl4O7", "space_group": "Pmn2_1", "property": "band gap under pressure", "method": {"name": "r²SCAN, from cells of slightly less and more volume with the shape and atoms relaxed, at 0 K", "program": "dft", "known_error": "In our tests of r²SCAN on nine mostly stiff crystals without moments, the gap's dE/d ln V was on average 1.0 eV from the measured one and its dE/dP 7 meV per GPa, though a soft crystal's error per GPa can be many times that."}, "notes": ["The remaining notes are on the crystal's structure and ground state.", "The gap in r²SCAN is typically 20 to 30% too narrow, by our tests."], "caution": "The crystal's structure or ground state is in some doubt; see the notes after the results.", "structure": {"cell": {"a": 12.823, "b": 5.151, "c": 4.902}, "sites": [["Ba", "2a", 0, 0.1774, 0], ["Al", "4b", 0.1188, 0.6794, 0.4802], ["Al", "4b", 0.2495, 0.1781, 0.4708], ["O", "2a", 0, 0.7966, 0.3668], ["O", "4b", 0.1324, 0.735, 0.8288], ["O", "4b", 0.1365, 0.3515, 0.4076], ["O", "4b", 0.2232, 0.8641, 0.3259]], "relaxed_in": "r²SCAN", "starting_structure": "a calculated one from the Alexandria database"}, "values": {"gap_slope_with_pressure_meV_per_GPa": 80.1, "gap_slope_with_log_volume_eV": -3.79, "least_direct_gap_slope_with_log_volume_eV": -4.53, "hydrostatic_bulk_modulus_GPa": 47.3}, "ground_state": {"method": "r²SCAN", "program": "dft", "energy_above_hull_meV_per_atom": 38, "band_gap_eV": 5.08, "magnetic_order": "none"}, "notes_on_the_results": {"notes": ["With 2% less and more volume (steps of 0.02 in ln V), and the shape and atoms relaxed, the pressure changes by +1.01 and −0.89 GPa, which is a bulk modulus of 47.3 GPa. Each 1% of volume changes a by 0.33%, b by 0.33% and c by 0.34%.", "The r²SCAN gap changes by +77 meV when squeezed and by −75 meV when stretched, so dE/d ln V is −3.79 eV and dE/dP is 80.1 meV per GPa.", "The least direct gap changes by +92 meV when squeezed and by −89 meV when stretched, so its dE/d ln V is −4.53 eV and its dE/dP is 95.9 meV per GPa.", "The remaining notes are on the crystal's structure and ground state.", "Another structure of this formula, one built by analogy with a form of SrAl₄O₇, in space group C2/c, lies 21 meV per atom below the crystal."]}, "run_times": {"this_property": ["r²SCAN relaxation in a fixed cell, 6 runs (24 atoms, 120 k-points): from 23 s (2 steps) to 41 s (5 steps) on 16 vCPUs (AMD EPYC), summing to 3.1 min.", "r²SCAN single point with band energies, 3 runs (24 atoms, 32 k-points, bands at 34 k-points): 10 to 14 s each on 16 vCPUs (AMD EPYC), summing to 36 s.", "Together these used 60 vCPU-minutes."]}}